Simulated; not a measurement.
{"material": "NbB₂ on O-terminated diamond(111)", "family": "contacts to diamond", "design": {"semiconductor": "diamond", "face": "(111)", "contact": "NbB2", "termination": "O"}, "name": "NbB₂ on O-terminated diamond(111)", "semiconductor": "diamond", "semiconductor_face": "(111)", "contact": "NbB2", "contact_structure": "AlB₂ type", "contact_space_group": "P6/mmm", "spin": "none, so any magnetic order is left out", "terminating_element": "O", "segregated_element": null, "method": "Periodic cells of alternating semiconductor and contact, each with two interfaces and its own orientation of the contact, which takes the strain. The learned potential PET-MAD chose each cell's endings and arrangement. Our DFT code then relaxed all but the semiconductor's middle in r²SCAN (PAW, 480 eV). A barrier joins r²SCAN's Fermi level to the bulk's HSE06 band edges through the electrostatic potential in that middle, with spin–orbit coupling in the valence edge. It and the interface energy are means of the cell's two interfaces. The interface energy is against the bulk semiconductor and the strained contact, whose strain energy is the learned potential's, at the chemical potentials given, which are in the middle of any range that is left free, and against the pure element for any added atoms. That with no reservoir has each cell at the potentials that favour it least, of those that the two crystals allow. A relaxation has settled once its forces are under 0.12 eV/Å and the next step promises under 0.03 eV, or once they are under 0.35 eV/Å and two steps have gained under 0.03 eV.", "check_against_measurements": {"summary": "This method failed its comparison with measurements on such contacts. Against published hole barriers of 38 contacts on bare or terminated diamond, it was 0.62 eV off (root mean square), and 0.31 eV too high on average. The difference between two contacts or terminations was 0.66 eV off, which ties with the 0.67 eV of predicting none. Compounds and interface energies are unchecked. That comparison came before terminated faces were made to keep their order, and a rerun of most of those cases was no better. The calculated gap is 5.30 eV, against a measured 5.47 (as quoted by Baumann and Nemanich, Journal of Applied Physics 83, 2072, 1998). So these values are this method's, and aren't known to be a real contact's.", "properties": {}}, "notes": ["with one cell, the barrier is that of the arrangement found, and another search could give a different one", "the interface energy includes the added atoms' binding, against their own gas or crystal, so it can be negative", "every interface is clean and at 0 K; the search lets the outer 3 to 4 Å of each crystal mix, which for a reactive metal can take up most or all of the contact, as that may be only 11 Å thick", "the search is short and can miss the lowest arrangement, and the barriers have no image lowering or band bending", "the k-mesh is shifted to leave out the zone's centre, so states at a band's very edge aren't sampled; a negative barrier means that the Fermi level lies in the band, and its size is rough", "VASP supplied the band edges' small steps from the k-mesh to the true extrema, and the spin–orbit shift", "each face has one terminating atom for each of its outer atoms, and the search favoured arrangements that keep that layer on it under the contact"], "electron_barrier_eV": 3.68, "hole_barrier_eV": 1.62, "hse06_band_gap_eV": 5.3, "interface_energy_J_per_m2": -5.03, "interface_energy_with_no_reservoir_J_per_m2": -4.11, "values_are": "means over the cells", "cells_without_a_result": 0, "barrier_standard_error_eV": 0.52, "barrier_standard_error_is": "from the 0.52 eV by which such a contact's cells usually scatter", "chemical_potentials_against_the_elements_eV": {"C": 0.0, "Nb": -1.13, "B": -0.57}, "cells": [{"contact_face": "(10-10)", "contact_strains_percent": [1.8, -5.9], "area_angstrom2": 49.4, "formula": "C198B50Nb30O18", "electron_barrier_eV": 3.68, "hole_barrier_eV": 1.62, "interface_energy_J_per_m2": -5.03, "k_mesh": [6, 2, 1], "largest_force_eV_per_angstrom": 0.332, "relaxation_settled": true, "thickest_mixed_layer_angstrom": 0.0, "contact_atoms": 80, "contact_atoms_over_3.6_angstrom_from_the_semiconductors": 70, "structure_from_the_learned_potential": {"lattice_angstrom": [[0.0, 4.361, 0.0], [-11.33, -2.18, 0.0], [-2.579, 0.338, 40.591]], "species": ["Nb", "Nb", "Nb", "Nb", "Nb", "B", "B", "B", "B", "B", "B", "B", "B", "B", "B", "Nb", "Nb", "Nb", "Nb", "Nb", "O", "O", "O", "O", "O", "O", "O", "O", "O", "C", "C", "C", "C", "C", "C", "C", "C", "C", "C", "C", "C", "C", "C", "C", "C", "C", "C", "C", "C", "C", "C", "C", "C", "C", "C", "C", "C", "C", "C", "C", "C", "C", "C", "C", "C", "C", "C", "C", "C", "C", "C", "C", "C", "C", "C", "C", "C", "C", "C", "C", "C", "C", "C", "C", "C", "C", "C", "C", "C", "C", "C", "C", "C", "C", "C", "C", "C", "C", "C", "C", "C", "C", "C", "C", "C", "C", "C", "C", "C", "C", "C", "C", "C", "C", "C", "C", "C", "C", "C", "C", "C", "C", "C", "C", "C", "C", "C", "C", "C", "C", "C", "C", "C", "C", "C", "C", "C", "C", "C", "C", "C", "C", "C", "C", "C", "C", "C", "C", "C", "C", "C", "C", "C", "C", "C", "C", "C", "C", "C", "C", "C", "C", "C", "C", "C", "C", "C", "C", "C", "C", "C", "C", "C", "C", "C", "C", "C", "C", "C", "C", "C", "C", "C", "C", "C", "C", "C", "C", "C", "C", "C", "C", "C", "C", "C", "C", "C", "C", "C", "C", "C", "C", "C", "C", "C", "C", "C", "C", "C", "C", "C", "C", "C", "C", "C", "C", "C", "C", "C", "C", "C", "C", "C", "C", "C", "C", "C", "O", "O", "O", "O", "O", "O", "O", "O", "O", "Nb", "Nb", "Nb", "Nb", "Nb", "B", "B", "B", "B", "B", "B", "B", "B", "B", "B", "Nb", "Nb", "Nb", "Nb", "Nb", "B", "B", "B", "B", "B", "B", "B", "B", "B", "B", "Nb", "Nb", "Nb", "Nb", "Nb", "B", "B", "B", "B", "B", "B", "B", "B", "B", "B", "Nb", "Nb", "Nb", "Nb", "Nb", "B", "B", "B", "B", "B", "B", "B", "B", "B", "B"], "cartesian_positions_angstrom": [[-3.269, 2.193, -16.237], [-5.554, 0.006, -16.236], [-10.077, 0.009, -16.206], [-1.017, 0.003, -16.204], [-7.807, 2.194, -16.206], [-3.297, 0.013, -15.303], [-5.532, 2.185, -15.304], [-1.021, 2.183, -15.263], [-7.806, 0.013, -15.264], [-10.08, 2.189, -15.252], [-4.414, 3.28, -14.452], [-2.169, 1.071, -14.438], [-6.66, 1.127, -14.438], [-11.21, 1.114, -14.424], [-8.948, -1.098, -14.426], [-4.419, 1.1, -13.45], [-2.245, 3.198, -13.39], [-6.577, -1.004, -13.389], [-8.945, 1.034, -13.38], [-11.209, -1.019, -13.374], [-1.226, 2.172, -11.956], [-7.597, 0.012, -11.956], [-3.72, 2.228, -11.952], [-10.07, 0.005, -11.944], [-5.098, -0.034, -11.95], [-2.547, 0.054, -11.907], [-6.261, 2.136, -11.906], [-8.795, 2.21, -11.872], [-0.018, 4.341, -11.866], [-3.763, 2.193, -10.548], [-1.254, 2.184, -10.546], [-7.566, 0.001, -10.546], [-5.051, -0.002, -10.548], [-10.076, 0.001, -10.533], [-2.524, 0.004, -10.531], [-6.286, 2.179, -10.528], [-8.809, 2.177, -10.508], [-0.003, 4.362, -10.501], [-2.514, 2.911, -10.017], [-3.784, 0.733, -10.033], [-5.032, 2.912, -10.018], [-6.302, 0.724, -10.019], [-11.334, 0.722, -10.002], [-8.818, 0.722, -10.008], [-7.547, 2.91, -10.008], [-1.263, 0.735, -10.004], [-10.071, -1.45, -9.991], [-2.51, 2.918, -8.473], [-3.78, 0.732, -8.484], [-5.039, 2.91, -8.478], [-6.296, 0.731, -8.478], [-0.002, 2.909, -8.466], [-7.549, -1.452, -8.47], [-8.821, 0.727, -8.465], [-1.261, 0.739, -8.468], [-10.068, -1.443, -8.457], [-3.781, 3.637, -7.966], [-1.255, 3.645, -7.954], [-5.034, 1.458, -7.965], [-6.295, -0.719, -7.959], [-10.077, 1.46, -7.95], [-2.522, 1.464, -7.964], [-7.556, 1.451, -7.959], [-8.805, -0.724, -7.948], [-11.33, -0.721, -7.948], [-1.258, 3.643, -6.419], [-3.771, -0.717, -6.422], [-6.292, -0.72, -6.42], [-10.073, 1.46, -6.413], [-2.515, 1.467, -6.423], [-5.04, 1.457, -6.427], [-7.555, 1.455, -6.42], [0.001, 1.463, -6.412], [-8.815, -0.721, -6.413], [-1.256, 2.192, -5.906], [-11.331, -2.171, -5.906], [-5.033, 0.006, -5.906], [-6.296, 2.185, -5.908], [-2.513, 0.014, -5.907], [-3.78, 2.185, -5.912], [-8.812, 2.186, -5.903], [-10.07, 0.008, -5.898], [-7.553, 0.002, -5.904], [-2.514, 0.0, -4.364], [-1.263, 2.185, -4.368], [0.001, 0.002, -4.368], [-5.03, -0.002, -4.366], [-10.074, 0.003, -4.36], [-7.555, -0.001, -4.364], [-6.294, 2.179, -4.365], [-8.814, 2.181, -4.362], [-3.775, 2.184, -4.368], [-5.035, 2.907, -3.851], [-2.519, 2.909, -3.848], [-3.773, 0.729, -3.852], [-0.004, 2.91, -3.852], [-1.256, 0.732, -3.852], [-8.813, 0.726, -3.85], [-10.073, -1.45, -3.849], [-6.292, 0.724, -3.853], [-7.553, -1.455, -3.851], [-5.036, 2.907, -2.313], [-2.518, 2.907, -2.313], [-3.777, 0.727, -2.313], [0.0, 2.907, -2.313], [-1.259, 0.727, -2.313], [-8.812, 0.727, -2.313], [-10.071, -1.454, -2.313], [-6.294, 0.727, -2.313], [-7.553, -1.454, -2.313], [-3.777, -0.727, -1.799], [-1.259, 3.634, -1.799], [-2.518, 1.454, -1.799], [-10.071, 1.454, -1.799], [0.0, 1.454, -1.799], [-7.553, 1.454, -1.799], [-8.812, -0.727, -1.799], [-5.036, 1.454, -1.799], [-6.294, -0.727, -1.799], [-3.777, -0.727, -0.257], [-1.259, 3.634, -0.257], [-2.518, 1.454, -0.257], [-10.071, 1.454, -0.257], [0.0, 1.454, -0.257], [-7.553, 1.454, -0.257], [-8.812, -0.727, -0.257], [-5.036, 1.454, -0.257], [-6.294, -0.727, -0.257], [-2.518, 0.0, 0.257], [0.0, 4.361, 0.257], [-1.259, 2.18, 0.257], [-8.812, 2.18, 0.257], [-10.071, 0.0, 0.257], [-6.294, 2.18, 0.257], [-7.553, 0.0, 0.257], [-3.777, 2.18, 0.257], [-5.036, 0.0, 0.257], [-2.518, 0.0, 1.799], [0.0, 4.361, 1.799], [-1.259, 2.18, 1.799], [-8.812, 2.18, 1.799], [-10.071, 0.0, 1.799], [-6.294, 2.18, 1.799], [-7.553, 0.0, 1.799], [-3.777, 2.18, 1.799], [-5.036, 0.0, 1.799], [-1.259, 0.727, 2.313], [-10.071, -1.454, 2.313], [0.0, 2.907, 2.313], [-7.553, -1.454, 2.313], [-8.812, 0.727, 2.313], [-5.036, 2.907, 2.313], [-6.294, 0.727, 2.313], [-2.518, 2.907, 2.313], [-3.777, 0.727, 2.313], [-1.262, 0.72, 3.852], [-10.07, -1.451, 3.852], [0.008, 2.905, 3.849], [-7.547, -1.453, 3.851], [-8.816, 0.725, 3.852], [-5.036, 2.9, 3.851], [-6.3, 0.732, 3.85], [-2.511, 2.906, 3.85], [-3.774, 0.721, 3.85], [-10.07, 1.458, 4.37], [-8.807, -0.729, 4.367], [-7.56, 1.455, 4.366], [-2.519, 1.453, 4.364], [-11.333, -0.729, 4.364], [-6.29, -0.723, 4.366], [-1.25, 3.627, 4.366], [-3.775, -0.734, 4.36], [-5.034, 1.445, 4.364], [-2.521, 1.449, 5.904], [-11.325, -0.731, 5.905], [-10.068, 1.455, 5.911], [-3.773, -0.73, 5.901], [-1.26, 3.63, 5.905], [-7.555, 1.452, 5.909], [-8.81, -0.722, 5.911], [-5.037, 1.449, 5.905], [-6.294, -0.73, 5.909], [-3.779, 2.178, 6.419], [-1.258, 2.174, 6.413], [-8.811, 2.185, 6.423], [-11.332, -2.184, 6.418], [-5.032, -0.006, 6.422], [-10.07, 0.002, 6.424], [-6.294, 2.177, 6.427], [-7.549, -0.0, 6.425], [-2.516, -0.003, 6.423], [-3.778, 2.173, 7.955], [-1.261, 2.18, 7.948], [-10.063, -0.002, 7.962], [0.001, -0.004, 7.956], [-5.041, -0.002, 7.962], [-7.559, -0.002, 7.966], [-2.515, -0.0, 7.961], [-8.818, 2.189, 7.962], [-6.297, 2.18, 7.967], [-1.254, 0.731, 8.467], [-11.328, 0.718, 8.466], [-2.522, 2.901, 8.465], [-10.079, -1.451, 8.481], [-7.559, -1.457, 8.481], [-3.778, 0.723, 8.471], [-6.297, 0.726, 8.479], [-5.036, 2.902, 8.472], [-8.808, 0.736, 8.484], [0.003, 2.9, 10.003], [-2.518, 2.909, 10.0], [-1.267, 0.727, 10.006], [-7.554, -1.45, 10.025], [-6.289, 0.729, 10.022], [-10.08, -1.449, 10.023], [-3.774, 0.73, 10.012], [-5.04, 2.904, 10.014], [-8.809, 0.725, 10.031], [-1.255, 3.632, 10.51], [-3.782, -0.724, 10.516], [-10.069, 1.456, 10.525], [-6.299, -0.721, 10.544], [-2.518, 1.457, 10.537], [-7.54, 1.457, 10.548], [-8.826, -0.732, 10.55], [-5.024, 1.452, 10.549], [-0.014, 1.45, 10.546], [-1.248, 3.659, 11.875], [-3.798, 3.603, 11.881], [-10.052, 1.409, 11.896], [-6.324, -0.671, 11.929], [-7.498, 1.504, 11.948], [-8.873, -0.764, 11.954], [-2.511, 1.453, 11.949], [-4.983, 1.438, 11.956], [-0.033, 1.452, 11.958], [-1.337, 2.461, 13.373], [-10.293, -1.756, 13.388], [-3.601, 0.406, 13.39], [-5.95, 2.454, 13.402], [-8.091, 0.327, 13.445], [-1.333, 0.329, 14.426], [-3.594, 2.54, 14.432], [-10.369, 0.372, 14.438], [-5.875, 0.317, 14.444], [-8.118, 2.517, 14.453], [-2.464, 3.618, 15.257], [-0.19, 1.44, 15.26], [-4.732, 1.429, 15.276], [-9.242, 1.431, 15.296], [-7.006, -0.742, 15.315], [-0.19, 3.621, 16.201], [-4.729, -0.75, 16.211], [-2.457, 1.438, 16.208], [-9.264, -0.748, 16.233], [-6.981, 1.438, 16.24], [-4.722, 1.432, 17.126], [-2.459, 3.617, 17.116], [-9.259, 1.435, 17.133], [-6.993, -0.745, 17.139], [-0.197, 1.438, 17.12], [-5.855, 0.343, 18.044], [-3.592, 2.527, 18.036], [-10.395, 0.348, 18.04], [-8.126, 2.526, 18.049], [-1.326, 0.345, 18.033], [-5.853, 2.526, 18.933], [-3.586, 0.347, 18.928], [-10.393, -1.833, 18.931], [-8.124, 0.347, 18.937], [-1.326, 2.527, 18.926], [-5.856, 0.345, 19.847], [-3.589, 2.526, 19.846], [-10.394, 0.346, 19.848], [-8.127, 2.527, 19.848], [-1.327, 0.346, 19.846], [-6.991, -0.745, 20.745], [-4.722, 1.435, 20.746], [-0.196, 1.437, 20.748], [-9.262, 1.437, 20.748], [-2.458, 3.617, 20.748], [-6.989, 1.437, 21.653], [-4.719, -0.744, 21.657], [-0.196, 3.618, 21.664], [-9.26, -0.742, 21.658], [-2.455, 1.438, 21.664], [-6.992, -0.744, 22.544], [-4.722, 1.434, 22.552], [-0.194, 1.436, 22.561], [-9.262, 1.439, 22.552], [-2.46, 3.618, 22.56], [-8.125, 2.527, 23.457], [-5.859, 0.347, 23.457], [-1.327, 0.347, 23.478], [-10.395, 0.35, 23.471], [-3.59, 2.525, 23.471]]}, "structure_relaxed_in_r2scan": {"lattice_angstrom": [[0.0, 4.361, 0.0], [-11.33, -2.18, 0.0], [-2.624, 0.364, 40.645]], "species": ["Nb", "Nb", "Nb", "Nb", "Nb", "B", "B", "B", "B", "B", "B", "B", "B", "B", "B", "Nb", "Nb", "Nb", "Nb", "Nb", "O", "O", "O", "O", "O", "O", "O", "O", "O", "C", "C", "C", "C", "C", "C", "C", "C", "C", "C", "C", "C", "C", "C", "C", "C", "C", "C", "C", "C", "C", "C", "C", "C", "C", "C", "C", "C", "C", "C", "C", "C", "C", "C", "C", "C", "C", "C", "C", "C", "C", "C", "C", "C", "C", "C", "C", "C", "C", "C", "C", "C", "C", "C", "C", "C", "C", "C", "C", "C", "C", "C", "C", "C", "C", "C", "C", "C", "C", "C", "C", "C", "C", "C", "C", "C", "C", "C", "C", "C", "C", "C", "C", "C", "C", "C", "C", "C", "C", "C", "C", "C", "C", "C", "C", "C", "C", "C", "C", "C", "C", "C", "C", "C", "C", "C", "C", "C", "C", "C", "C", "C", "C", "C", "C", "C", "C", "C", "C", "C", "C", "C", "C", "C", "C", "C", "C", "C", "C", "C", "C", "C", "C", "C", "C", "C", "C", "C", "C", "C", "C", "C", "C", "C", "C", "C", "C", "C", "C", "C", "C", "C", "C", "C", "C", "C", "C", "C", "C", "C", "C", "C", "C", "C", "C", "C", "C", "C", "C", "C", "C", "C", "C", "C", "C", "C", "C", "C", "C", "C", "C", "C", "C", "C", "C", "C", "C", "C", "C", "C", "C", "C", "C", "C", "C", "C", "C", "C", "O", "O", "O", "O", "O", "O", "O", "O", "O", "Nb", "Nb", "Nb", "Nb", "Nb", "B", "B", "B", "B", "B", "B", "B", "B", "B", "B", "Nb", "Nb", "Nb", "Nb", "Nb", "B", "B", "B", "B", "B", "B", "B", "B", "B", "B", "Nb", "Nb", "Nb", "Nb", "Nb", "B", "B", "B", "B", "B", "B", "B", "B", "B", "B", "Nb", "Nb", "Nb", "Nb", "Nb", "B", "B", "B", "B", "B", "B", "B", "B", "B", "B"], "cartesian_positions_angstrom": [[-3.249, 2.175, -16.254], [-5.535, -0.01, -16.248], [-10.057, -0.006, -16.213], [-0.997, -0.01, -16.241], [-7.788, 2.177, -16.238], [-3.269, -0.006, -15.302], [-5.517, 2.172, -15.294], [-0.998, 2.172, -15.273], [-7.783, -0.005, -15.27], [-10.061, 2.177, -15.235], [-4.392, 3.261, -14.464], [-2.139, 1.048, -14.451], [-6.643, 1.118, -14.445], [-11.198, 1.108, -14.429], [-8.919, -1.118, -14.429], [-4.378, 1.075, -13.444], [-2.246, 3.17, -13.385], [-6.542, -1.001, -13.369], [-8.918, 0.992, -13.362], [-11.203, -1.002, -13.353], [-1.201, 2.167, -11.962], [-7.609, 0.012, -11.962], [-3.703, 2.247, -11.957], [-10.067, -0.0, -11.94], [-5.112, -0.055, -11.951], [-2.547, 0.077, -11.923], [-6.274, 2.111, -11.901], [-8.813, 2.22, -11.877], [-0.007, 4.318, -11.87], [-3.756, 2.189, -10.556], [-1.245, 2.182, -10.552], [-7.568, 0.001, -10.552], [-5.056, -0.007, -10.55], [-10.067, 0.001, -10.536], [-2.529, 0.006, -10.545], [-6.287, 2.173, -10.528], [-8.815, 2.179, -10.516], [0.001, 4.364, -10.51], [-2.508, 2.91, -10.034], [-3.784, 0.73, -10.041], [-5.029, 2.905, -10.027], [-6.303, 0.719, -10.02], [-11.325, 0.723, -10.016], [-8.814, 0.724, -10.018], [-7.552, 2.911, -10.02], [-1.263, 0.733, -10.019], [-10.072, -1.446, -10.002], [-2.51, 2.9, -8.484], [-3.786, 0.716, -8.49], [-5.032, 2.9, -8.484], [-6.295, 0.713, -8.478], [0.0, 2.899, -8.478], [-7.55, -1.467, -8.479], [-8.812, 0.718, -8.476], [-1.265, 0.728, -8.48], [-10.068, -1.458, -8.469], [-3.774, 3.623, -7.973], [-1.256, 3.632, -7.969], [-5.036, 1.446, -7.967], [-6.295, -0.738, -7.965], [-10.072, 1.446, -7.964], [-2.527, 1.447, -7.972], [-7.551, 1.44, -7.963], [-8.807, -0.734, -7.962], [-11.33, -0.732, -7.964], [-1.263, 3.636, -6.426], [-3.774, -0.728, -6.428], [-6.289, -0.736, -6.424], [-10.072, 1.451, -6.424], [-2.522, 1.455, -6.428], [-5.035, 1.448, -6.424], [-7.553, 1.447, -6.422], [-0.002, 1.455, -6.426], [-8.808, -0.733, -6.423], [-1.261, 2.181, -5.912], [-11.331, -2.179, -5.913], [-5.034, -0.006, -5.91], [-6.294, 2.173, -5.908], [-2.52, 0.002, -5.91], [-3.779, 2.18, -5.912], [-8.812, 2.174, -5.907], [-10.069, -0.003, -5.91], [-7.549, -0.008, -5.909], [-2.517, 0.007, -4.368], [-1.263, 2.186, -4.369], [-0.003, 0.003, -4.371], [-5.033, 0.002, -4.367], [-10.071, 0.004, -4.368], [-7.55, -0.002, -4.367], [-6.293, 2.182, -4.366], [-8.816, 2.182, -4.366], [-3.777, 2.184, -4.37], [-5.035, 2.91, -3.854], [-2.52, 2.914, -3.855], [-3.777, 0.732, -3.854], [-0.002, 2.91, -3.854], [-1.258, 0.733, -3.854], [-8.81, 0.727, -3.854], [-10.075, -1.45, -3.854], [-6.293, 0.728, -3.854], [-7.554, -1.455, -3.854], [-5.036, 2.907, -2.313], [-2.518, 2.907, -2.313], [-3.777, 0.727, -2.313], [0.0, 2.907, -2.313], [-1.259, 0.727, -2.313], [-8.812, 0.727, -2.313], [-10.071, -1.454, -2.313], [-6.294, 0.727, -2.313], [-7.553, -1.454, -2.313], [-3.777, -0.727, -1.799], [-1.259, 3.634, -1.799], [-2.518, 1.454, -1.799], [-10.071, 1.454, -1.799], [0.0, 1.454, -1.799], [-7.553, 1.454, -1.799], [-8.812, -0.727, -1.799], [-5.036, 1.454, -1.799], [-6.294, -0.727, -1.799], [-3.777, -0.727, -0.257], [-1.259, 3.634, -0.257], [-2.518, 1.454, -0.257], [-10.071, 1.454, -0.257], [0.0, 1.454, -0.257], [-7.553, 1.454, -0.257], [-8.812, -0.727, -0.257], [-5.036, 1.454, -0.257], [-6.294, -0.727, -0.257], [-2.518, 0.0, 0.257], [0.0, 4.361, 0.257], [-1.259, 2.18, 0.257], [-8.812, 2.18, 0.257], [-10.071, 0.0, 0.257], [-6.294, 2.18, 0.257], [-7.553, 0.0, 0.257], [-3.777, 2.18, 0.257], [-5.036, 0.0, 0.257], [-2.518, 0.0, 1.799], [0.0, 4.361, 1.799], [-1.259, 2.18, 1.799], [-8.812, 2.18, 1.799], [-10.071, 0.0, 1.799], [-6.294, 2.18, 1.799], [-7.553, 0.0, 1.799], [-3.777, 2.18, 1.799], [-5.036, 0.0, 1.799], [-1.259, 0.727, 2.313], [-10.071, -1.454, 2.313], [0.0, 2.907, 2.313], [-7.553, -1.454, 2.313], [-8.812, 0.727, 2.313], [-5.036, 2.907, 2.313], [-6.294, 0.727, 2.313], [-2.518, 2.907, 2.313], [-3.777, 0.727, 2.313], [-1.26, 0.728, 3.854], [-10.07, -1.456, 3.855], [-0.007, 2.907, 3.855], [-7.555, -1.451, 3.854], [-8.808, 0.729, 3.855], [-5.034, 2.907, 3.854], [-6.293, 0.723, 3.854], [-2.52, 2.901, 3.853], [-3.782, 0.725, 3.854], [-10.072, 1.449, 4.364], [-8.814, -0.725, 4.367], [-7.549, 1.456, 4.365], [-2.522, 1.449, 4.368], [-11.328, -0.728, 4.366], [-6.294, -0.73, 4.368], [-1.265, 3.635, 4.369], [-3.776, -0.728, 4.368], [-5.039, 1.455, 4.368], [-2.517, 1.45, 5.909], [-11.328, -0.727, 5.908], [-10.068, 1.456, 5.907], [-3.778, -0.728, 5.909], [-1.258, 3.632, 5.91], [-7.552, 1.453, 5.908], [-8.808, -0.721, 5.91], [-5.035, 1.454, 5.909], [-6.29, -0.728, 5.91], [-3.776, 2.179, 6.422], [-1.258, 2.178, 6.424], [-8.81, 2.184, 6.421], [-11.327, -2.181, 6.422], [-5.034, 0.001, 6.427], [-10.068, 0.002, 6.422], [-6.295, 2.18, 6.423], [-7.547, 0.001, 6.427], [-2.518, -0.003, 6.425], [-3.776, 2.175, 7.961], [-1.255, 2.179, 7.962], [-10.063, 0.002, 7.966], [0.004, -0.001, 7.964], [-5.036, 0.001, 7.97], [-7.547, -0.0, 7.971], [-2.513, -0.003, 7.965], [-8.813, 2.181, 7.966], [-6.294, 2.184, 7.964], [-1.255, 0.728, 8.475], [-11.323, 0.723, 8.475], [-2.518, 2.901, 8.473], [-10.072, -1.45, 8.484], [-7.557, -1.455, 8.482], [-3.773, 0.725, 8.478], [-6.29, 0.734, 8.484], [-5.036, 2.904, 8.48], [-8.801, 0.728, 8.487], [0.004, 2.898, 10.013], [-2.516, 2.908, 10.006], [-1.261, 0.728, 10.013], [-7.563, -1.45, 10.026], [-6.286, 0.73, 10.028], [-10.08, -1.455, 10.032], [-3.769, 0.731, 10.02], [-5.041, 2.905, 10.023], [-8.805, 0.725, 10.038], [-1.255, 3.63, 10.513], [-3.779, -0.724, 10.518], [-10.063, 1.449, 10.54], [-6.308, -0.722, 10.539], [-2.513, 1.457, 10.536], [-7.534, 1.462, 10.551], [-8.833, -0.732, 10.558], [-5.018, 1.451, 10.552], [-0.013, 1.45, 10.554], [-1.253, 3.676, 11.873], [-3.779, 3.592, 11.879], [-10.051, 1.383, 11.912], [-6.325, -0.651, 11.918], [-7.478, 1.516, 11.951], [-8.888, -0.786, 11.96], [-2.513, 1.456, 11.941], [-4.974, 1.434, 11.962], [-0.048, 1.462, 11.965], [-1.352, 2.446, 13.352], [-10.304, -1.727, 13.382], [-3.637, 0.451, 13.367], [-6.007, 2.445, 13.379], [-8.132, 0.344, 13.444], [-1.347, 0.334, 14.429], [-3.626, 2.56, 14.434], [-10.402, 0.392, 14.45], [-5.897, 0.322, 14.452], [-8.149, 2.532, 14.466], [-2.485, 3.628, 15.238], [-0.214, 1.45, 15.271], [-4.758, 1.447, 15.276], [-9.273, 1.443, 15.296], [-7.026, -0.733, 15.305], [-0.216, 3.631, 16.24], [-4.755, -0.736, 16.244], [-2.485, 1.449, 16.216], [-9.292, -0.736, 16.254], [-7.006, 1.45, 16.253], [-4.746, 1.444, 17.134], [-2.484, 3.629, 17.122], [-9.282, 1.446, 17.146], [-7.018, -0.733, 17.144], [-0.224, 1.451, 17.13], [-5.879, 0.354, 18.057], [-3.615, 2.538, 18.048], [-10.42, 0.359, 18.056], [-8.152, 2.537, 18.064], [-1.354, 0.357, 18.045], [-5.886, 2.534, 18.953], [-3.612, 0.358, 18.94], [-10.422, -1.823, 18.95], [-8.147, 0.359, 18.952], [-1.355, 2.539, 18.947], [-5.877, 0.354, 19.858], [-3.615, 2.538, 19.856], [-10.42, 0.359, 19.862], [-8.154, 2.539, 19.858], [-1.353, 0.358, 19.856], [-7.014, -0.735, 20.79], [-4.746, 1.446, 20.786], [-0.221, 1.447, 20.792], [-9.289, 1.451, 20.791], [-2.482, 3.628, 20.792], [-7.02, 1.445, 21.698], [-4.744, -0.734, 21.696], [-0.223, 3.628, 21.708], [-9.282, -0.73, 21.695], [-2.482, 1.446, 21.701], [-7.016, -0.733, 22.584], [-4.746, 1.446, 22.589], [-0.222, 1.448, 22.601], [-9.288, 1.45, 22.593], [-2.482, 3.629, 22.602], [-8.148, 2.536, 23.506], [-5.884, 0.357, 23.501], [-1.352, 0.358, 23.526], [-10.42, 0.361, 23.516], [-3.612, 2.535, 23.516]]}}], "notes_on_the_results": {"notes": ["the search could add or remove atoms at the chemical potentials given, as if from a reservoir, and the interface energy includes what that gained; had the two crystals been their only source, with pure elements left over, the same cells would give −4.11 J/m², or less if those elements reacted in turn"]}, "run_times": ["structure search with the learned potential PET-MAD, 2 runs (127 to 296 atoms): 814 to 2,486 s each on 16 vCPUs (AMD EPYC).", "r²SCAN relaxation in our DFT code (296 atoms): 2,150 s on 16 vCPUs (Intel Xeon).", "r²SCAN single point in our DFT code (296 atoms): 638 s on 16 vCPUs (Intel Xeon)."]}